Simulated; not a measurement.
{"film": "amorphous In–Ga–Zn oxide (In:Ga:Zn = 4:2:3)", "defect": "one added H", "method": "Plane-wave PAW DFT in VASP 6.6.1, with the potentials In_d, Ga_d_GW, Zn, O and H, at 450 eV, in a periodic amorphous cell of about 72 metal atoms, made self-consistent at the one k-point (¼, ¼, ¼). Each run begins with a rough one in PBEsol, which in a charged cell gives a BRMIX warning, as it starts from neutral atoms. Every run is a single point at a structure that r²SCAN relaxed in our DFT code, in a cell that a learned potential had quenched. A defect's structure is a minimum from a search about one site. It needn't be the lowest there, nor its charge the stable one. The cell has one defect for about 100 O, and a uniform background cancels any charge. Its O are matched to the perfect film's by the least movement, which also names any vacant site, and a distance from the defect is from the nearest of that site and its H. r²SCAN and LAK are meta-GGAs, and HSE06 is a screened hybrid. A quadrupole coupling, as NMR sees it, is C_Q = eQV_zz/h, where V_zz is the largest principal value in size of the electric field gradient at the nucleus, with the atoms at rest and no spin. η is that tensor's asymmetry, from 0 to 1, and near 1 the sign of C_Q means little. Q is 2.85783 for ²H, −25.58 for ¹⁷O, 772 for ¹¹⁵In, 107 for ⁷¹Ga and 122 for ⁶⁷Zn, in mb (Pyykkö, Mol. Phys. 116, 1328, 2018), the last good to 8%. The cores are frozen, so their polarisation is left out. The atoms described are any H, any hydroxyl's O, the nearest metal to any H on metal and, where electrons are trapped, the nearby metal or pair of metals whose spheres gain most s electrons in r²SCAN. Beside an H, those must also match the metals that hold the electrons in our DFT code. If that leaves no O or no metal, the most changed one is added, which is that within 4 Å whose 1s level the defect moves most, up or down. In, Ga and Zn count as bonded to O within 2.65, 2.35 and 2.5 Å, and to H within 2.45, 2.2 and 2.25, and H to O within 1.3.", "film's_making": "The film is modelled by 6 cubic, periodic and stoichiometric cells of 168 atoms, with no surface and no hydrogen of their own. A learned potential cooled each from a melt, at 10 K/ps from 1,900 to 700 K, at no pressure. 2 more of this film's cells were dropped for beginning to crystallise. r²SCAN relaxed the cells to zero pressure, though a cube keeps a shear stress of about 1 GPa, and aged them: it put a vacancy (neutral, and +2) or a proton at each O, or a hydride beside each metal atom, relaxed, undid that and relaxed again, and kept any form that was over 0.04 eV lower with no O–O or metal–metal bond. A wider search can still find lower ones. A sputtered or ALD film isn't made so, and its structure may differ.", "known_errors": "Against PySCF's r²SCAN with all electrons in 11 small molecules, the gradients at In, Ga and Zn were on average 10 to 12% too small with the usual potentials, and 2 to 4% with semicore ones, which free the next s and p shells. With either they were about 4% too small at O, and 3% too large at H. In four cells of amorphous InGaZnO₄, semicore potentials raised In's by 10%, Ga's by 9% and Zn's by 4%. No value here is corrected for that. In five defects' cells with the usual potentials, a cutoff of 600 eV or four k-points moved an element's in r²SCAN by under 1% on average. No larger cell was tried, and no second code has repeated a film.", "lab_check": "Against seven measured couplings of Zn, Ga and O in crystalline oxides and hydroxides, r²SCAN's median miss was 20%, which misses our bar of 15%, LAK's 20% and HSE06's 18%. r²SCAN's were 20 to 26% too small at three Ga, 43% at the one Zn, and up to 17% too large at three O. With semicore potentials, which we tried afterwards, its median miss was 18%. We found none at In or H, or in a film.", "series": "Quadrupole couplings: added H atoms in amorphous In–Ga–Zn oxide (In:Ga:Zn = 4:2:3)", "cell": {"name": "cell 3, site 149", "atoms_with_no_defect": "In32 Ga16 Zn24 O96", "side_Å": 13.0, "film's_density_g/cm³": 6.04}, "charge": "+1", "hydrogen_is": "a hydroxyl", "atoms_within_4_Å_of_the_defect_or_described_below,_by_their_numbers_in_this_cell,_xyz_in_Å": "H 168: 0.00 0.00 0.00; O 166: -0.14 0.79 -0.58; O 135: 0.65 -1.34 0.83; Zn 69: 0.97 0.02 2.11; In 4: -1.15 -0.51 -2.24; In 17: 1.81 1.76 -0.52; Zn 55: -1.81 1.92 -0.05; O 149: 1.38 1.80 1.66; O 97: 2.55 -0.09 -1.43; In 7: 1.64 -2.40 -0.70; O 164: 0.47 -1.83 -2.40; O 126: -2.09 -1.98 -1.09; O 134: -2.55 0.89 -1.68; O 121: -3.02 0.51 1.03; In 8: -0.01 -3.02 1.95; In 30: -3.23 -1.64 0.61; Zn 62: 1.79 -0.19 -3.26; O 108: -0.05 -0.61 3.68; O 96: -2.00 -2.25 2.23; O 119: 0.08 0.55 -3.81; O 159: -1.17 3.66 0.76; O 124: 1.56 2.68 -2.43", "about_this_form": ["This form is a minimum in r²SCAN, but not in HSE06. Relaxing it in HSE06 in our DFT code led to another structure, with a move of 0.6 Å. All values here, HSE06's included, are at r²SCAN's structure.", "The film doesn't go back once this defect is undone, so its changes include a lasting rearrangement."], "nuclei": [{"nucleus": "²H of atom 168", "is": "a hydroxyl's H", "neighbours_(and_how_many_O_each_metal_has)": "nearest O at 0.994 and 1.71 Å; its O has Zn at 2.09 Å (5 O), In at 2.18 Å (6 O), In at 2.34 Å (6 O)", "C_Q_MHz": {"r²SCAN": 0.208, "LAK": 0.206, "HSE06": 0.208}, "η": {"r²SCAN": 0.06, "LAK": 0.06, "HSE06": 0.06}}, {"nucleus": "¹⁷O of atom 166", "is": "a hydroxyl's O", "neighbours_(and_how_many_O_each_metal_has)": "Zn at 2.09 Å (5 O), In at 2.18 Å (6 O), In at 2.34 Å (6 O); H at 0.994 Å", "from_the_defect_Å": 0.99, "in_the_perfect_film": "Zn at 2.02 Å (5 O), Zn at 2.04 Å (4 O), In at 2.17 Å (6 O), In at 2.21 Å (5 O)", "moved_from_there_Å": 0.37, "in_the_perfect_film_in_r²SCAN": {"C_Q_MHz": 1.58, "η": 0.62}, "C_Q_MHz": {"r²SCAN": -4.65, "LAK": -4.98, "HSE06": -4.64}, "η": {"r²SCAN": 0.29, "LAK": 0.22, "HSE06": 0.33}}, {"nucleus": "¹¹⁵In of atom 8", "is": "the most changed metal within 4 Å", "neighbours": "O at 2.09, 2.11, 2.12, 2.15 and 2.17 Å; nearest metal Zn at 3.07 Å", "from_the_defect_Å": 3.59, "in_the_perfect_film": "O at 2.07, 2.13, 2.14, 2.17 and 2.17 Å; nearest metal Zn at 3.09 Å", "moved_from_there_Å": 0.15, "in_the_perfect_film_in_r²SCAN": {"C_Q_MHz": -254, "η": 0.56}, "C_Q_MHz": {"r²SCAN": -196, "LAK": -193, "HSE06": -209}, "η": {"r²SCAN": 0.71, "LAK": 0.73, "HSE06": 0.71}}], "other_atoms_within_4_Å": {"columns": "the atom (and its neighbours), its distance from the defect in Å, C_Q in MHz in the perfect film in r²SCAN, the same here in r²SCAN, LAK and HSE06, and η here in r²SCAN", "rows": ["O 135 (In2Zn, was In3Zn) 1.71 2.77 3.73 3.38 3.97 0.50", "Zn 69 (4 O) 2.32 27.7 26.9 27.7 27.7 0.76", "In 4 (6 O, was 5 O) 2.57 321 316 315 332 0.68", "In 17 (6 O) 2.58 111 161 159 170 0.42", "Zn 55 (5 O) 2.64 35.7 24.1 24.8 24.1 0.32", "O 149 (In3Zn) 2.81 -1.31 2.34 2.09 2.48 0.18", "O 97 (In2GaZn, was InGaZn) 2.92 2.39 1.85 1.71 1.99 0.61", "In 7 (6 O, was 5 O) 2.98 325 312 311 330 0.45", "O 164 (In3Zn) 3.05 4.30 3.55 3.35 3.74 0.12", "O 126 (In3) 3.08 4.18 4.63 4.14 5.00 0.33", "O 134 (In2Zn2) 3.18 -2.54 -2.70 -2.47 -2.95 0.81", "O 121 (In2GaZn) 3.23 -3.78 -3.70 -3.51 -3.84 0.48", "In 30 (6 O) 3.67 -178 -224 -222 -237 0.35", "Zn 62 (5 O) 3.73 16.3 -14.1 -14.3 -14.5 0.85", "O 108 (In2Zn2) 3.73 2.25 2.72 2.63 2.84 0.40", "O 96 (In3Zn) 3.74 2.73 2.34 2.13 2.54 0.87", "O 119 (In3Zn) 3.85 -2.16 -2.11 -2.05 -2.19 0.61", "O 159 (In2GaZn) 3.92 3.21 3.33 3.14 3.45 0.65", "O 124 (In3) 3.94 3.39 3.87 3.43 4.17 0.83"]}, "run_times": ["r²SCAN ground state, with core levels and field gradients, in VASP, 2 runs (168 to 169 atoms): 627 to 706 s each on 16 vCPUs (AMD EPYC, Intel Xeon).", "LAK ground state, with core levels and field gradients, in VASP (169 atoms): 614 s on 16 vCPUs (Intel Xeon).", "HSE06 ground state, with core levels and field gradients, in VASP (169 atoms): 3,605 s on 16 vCPUs (Intel Xeon)."]}